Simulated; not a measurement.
{"formula": "Cs6AuI2Br3", "space_group": "C2/m", "property": "relaxed structure and formation energy", "method": {"name": "r²SCAN+rVV10", "program": "our DFT code"}, "notes": ["A learned potential took the relaxation's first steps, and DFT finished it. No distortion of lower symmetry was looked for, except any that an order of spins or orbitals brings, so the crystal may be unstable against one.", "The values with spin–orbit coupling rest on a further run, with no atom moved. All the others leave it out. In our tests on six compounds, our DFT code and VASP differed by 0.01 eV per atom on average in the coupling's effect on the formation energy.", "The hull is built from a list of measured and predicted phases of these elements, in the same method. Most of those were relaxed by a learned potential and then loosely by DFT, which in a few left the potential's cell as it was.", "In our tests the cohesive energies of 22 transition metals missed by 0.4 eV per atom on average, and a compound carries its elements' errors in proportion.", "A label such as Cs1 counts that element's sites, in the structure's order.", "The formation energy is relative to bcc Cs, fcc Au, solid I₂ and solid Br₂.", "Our list of phases has no other structure of this formula, so none was compared.", "In our tests on compounds of Rh, Ir, Pd, Pt or Au with oxygen or a halogen, the gap in r²SCAN+rVV10 was typically 30 to 50% narrower than HSE06's, which may itself be too wide."], "values": {"formation_energy_eV_per_atom": -1.625, "energy_above_hull_meV_per_atom": 59, "cohesive_energy_eV_per_atom": 2.94, "band_gap_eV": 3.67, "gap_is_direct": false, "least_direct_gap_eV": 3.78, "density_g_per_cm3": 4.12, "volume_Å3_per_atom": 49.97, "magnetic_order": "none", "formation_energy_with_spin_orbit_eV_per_atom": -1.609, "band_gap_with_spin_orbit_eV": 3.62, "least_direct_gap_with_spin_orbit_eV": 3.7, "dimensions_of_bonding": 3, "is_polar": false, "nearest_neighbours_Å": {"Cs–Br": 3.59, "Cs–Au": 3.66, "Cs–I": 3.77}, "neighbours": {"Cs1": "3 Br at 3.60 Å and 3 I at 3.79 Å [CsBr₃I₃ octahedron, angles 87 to 94°]", "Cs2": "3 Br (2 at 3.59 and 1 at 3.66 Å), 1 Au at 3.66 Å and 2 I at 3.77 Å", "Cs3": "3 Br (1 at 3.62 and 2 at 3.69 Å), 2 Au at 3.68 Å and 1 I at 3.77 Å [CsBr₃I, with angles of 88, 90, 92 and 180°]", "Au": "6 Cs (2 at 3.66 and 4 at 3.68 Å) [octahedron, angles 87 to 93°]", "I": "6 Cs (3 at 3.77 and 3 at 3.79 Å)", "Br1": "6 Cs (2 at 3.60 and 4 at 3.69 Å)", "Br2": "6 Cs at 3.59 to 3.66 Å"}, "lowest_mixture_of_other_formulas": [{"formula": "CsBr", "space_group": "Pm-3m", "share_of_atoms": 0.5, "formation_energy_eV_per_atom": -2.06, "structure_is_from": "the Materials Project"}, {"formula": "CsI", "space_group": "Pm-3m", "share_of_atoms": 0.333, "formation_energy_eV_per_atom": -1.802, "structure_is_from": "the Materials Project"}, {"formula": "CsAu", "space_group": "Cmcm", "share_of_atoms": 0.167, "formation_energy_eV_per_atom": -0.321, "structure_is_from": "Alexandria"}], "energy_above_that_mixture_meV_per_atom": 59}, "structure": {"cell": {"a": 22.712, "b": 5.204, "c": 10.433, "beta": 103.49}, "sites": [["Cs", "4i", 0.1627, 0, 0.5943], ["Cs", "4i", 0.1654, 0, 0.0703], ["Cs", "4i", 0.4949, 0, 0.2468], ["Au", "2a", 0, 0, 0], ["I", "4i", 0.3344, 0, 0.6676], ["Br", "2c", 0, 0, 0.5], ["Br", "4i", 0.3311, 0, 0.1645]], "relaxed_in": "r²SCAN+rVV10", "before_relaxation": {"source": "a calculated one from the Alexandria database", "space_group": "C2/m", "cell": {"a": 23.296, "b": 5.324, "c": 10.711, "beta": 103.52}, "sites": [["Cs", "4i", 0.1627, 0, 0.5921], ["Cs", "4i", 0.1668, 0, 0.0719], ["Cs", "4i", 0.4962, 0, 0.2494], ["Au", "2a", 0, 0, 0], ["I", "4i", 0.3338, 0, 0.6682], ["Br", "2c", 0, 0, 0.5], ["Br", "4i", 0.3328, 0, 0.1659]]}}, "notes_on_the_results": {"notes": ["The CsAu in the mixture lies 4 meV per atom below a measured form, which is in space group Pm-3m (COD 1517937).", "No moments survive from a start with parallel spins.", "The band gap is indirect, from the zone-boundary point k = (0.5, 0.5, −0.5) to the zone-boundary point k = (0, 0, 0.5). The least direct gap lies at the zone-boundary point k = (0.5, 0.5, −0.5). Here k is in the reciprocal axes of the conventional cell."], "on_the_method": {"known_error": "On compounds with a large volume per atom in our tests, it missed measured formation enthalpies by 0.06 eV per atom and volumes by 1.7% on average. Its competing phases and elements may have used any of our builds. Put on one zero, their energies agreed within 0.13 meV per atom in nine of ten, but about one magnetic run in fifty ended in another state."}}, "run_times": {"relaxation_and_ground_state": ["The learned potential PET-MAD, first guess at the structure, which DFT may not use (12 atoms): 13 s on 4 vCPUs (AMD EPYC).", "Our DFT code, r²SCAN+rVV10 single point (12 atoms, 25 k-points, spin-polarised): 7 s on 16 vCPUs (AMD EPYC).", "Our DFT code, r²SCAN+rVV10 single point (12 atoms, 15 k-points): 17 s on 4 vCPUs (Intel Xeon).", "Our DFT code, r²SCAN+rVV10 relaxation, 2 runs (12 atoms): 9 s (80 k-points, 2 steps) and 10 s (25 k-points, 6 steps) on 16 vCPUs (AMD EPYC).", "Our DFT code, r²SCAN+rVV10 single point with band energies, 2 runs (12 atoms, 25 k-points): 6 s (bands at 28 k-points) and 11 s (bands at 50 k-points) on 16 vCPUs (AMD EPYC).", "Our DFT code, r²SCAN+rVV10 single point with band energies (12 atoms, 25 k-points, bands at 10 k-points): 22 s on 4 vCPUs (Intel Xeon).", "Our DFT code, r²SCAN+rVV10+SOC single point with band energies (12 atoms, 15 k-points, bands at 9 k-points): 12 s on 16 vCPUs (AMD EPYC).", "Together these used 18 vCPU-minutes."]}}